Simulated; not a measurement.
{"material": "amorphous Pr₀.₇Ga₀.₃O₁.₅ on GaN", "family": "amorphous insulators on GaN and silicon carbide", "design": {"channel": "GaN", "host": "Pr", "guest": "Ga", "share": 0.3, "nitrogen": 0}, "what": "one periodic stack of amorphous Pr₀.₇Ga₀.₃O₁.₅ and GaN(0001), with two interfaces", "formula": "Ga132Pr28H18N120O69", "method": "Quenched from the melt with the learned potential PET-MAD, and partly relaxed in r²SCAN (our DFT code) with the channel's inner planes held. The barriers use this stack's line-up, HSE06 edges for the channel, and dielectric-dependent PBE0 edges for the vibrating glass. The channel is two mirrored halves, whose backs are capped with hydrogen and face each other across a gap.", "check_against_measurements": {"summary": "Barriers for holes were compared with 18 photoemission values from three groups, mostly of simple oxides on GaN. A change of insulator within one group's values was 0.63 eV off, against 1.03 eV for predicting no change, but among the metal oxides alone it was hardly better than predicting no change. Barriers for electrons failed the same check (1.6 eV off, no better than no change), and oxynitrides, the interface's own dipole and the other properties are unchecked.", "properties": {"barrier for holes": {"bar": "missed, with an error in a change of 0.63 eV, where 0.5 was allowed and predicting no change gives 1.03", "least_change_taken_as_resolved": "0.65 eV"}}, "failed": {"barrier for electrons": "an error in a change of 1.63 eV, against a bar of 0.50 and 1.60 for predicting no change"}}, "known_limit": "Against 12 measured cases on GaN and SiC, ten of this method's conduction edges were within about 0.8 eV, as often high as low. MgO's was about 3 eV too low, and that of an oxide of Al and Ti 1.5 eV too high. So a change in the barrier for electrons between insulators was no better than predicting none. Where our DFT code holds a lanthanide's 4f shell in the core, it uses pslibrary's PAW files with an added f projector. That projector was set by agreement with VASP, so a repeat in VASP isn't wholly independent.", "caveats": ["The learned potential treated Pr as La. DFT has Pr with its 4f shell in the core, so the edges leave out any 4f levels.", "By our own rule, a cell is partly crystallised if its cations' strongest Bragg peak is over half a perfect crystal's. Glassy ones have 0.15 to 0.4 of it, and some lie between.", "The hybrid's gaps of these glasses can miss those of real films by about 2 eV either way. Silica's is 9.9 eV against a measured 8.9 (Afanas'ev and Stesmans, 2000), and MgO's barriers on GaN are 2.3 eV for holes and 0.1 for electrons, against a measured 1.2 and 2.8 (Supardan and colleagues, 2019)."], "quench_ps": 14.1, "partly_crystallised": false, "strongest_bragg_peak_of_the_cations": 0.351, "barriers_ev": {"electrons": 0.853, "holes": 1.146}, "r2scan_gap_at_one_k_point_ev": 1.954, "largest_force_left_ev_angstrom": 0.086, "structure_from_learned_potential": {"lattice_angstrom": [[9.567, 5.524, 0.0], [-9.567, 5.524, 0.0], [0.0, 0.0, 46.966]], "sites_fractional": [["Ga", 0.0083, 0.4979, 0.5977], ["Ga", 0.1712, 0.8349, 0.5943], ["Ga", 0.0031, 0.9961, 0.5973], ["Ga", 0.1684, 0.3294, 0.5979], ["Ga", 0.3406, 0.6664, 0.6003], ["Ga", 0.3401, 0.169, 0.5963], ["Ga", 0.5117, 0.504, 0.5981], ["Ga", 0.6729, 0.8327, 0.5972], ["Ga", 0.5014, 0.9949, 0.5957], ["Ga", 0.6669, 0.3303, 0.5957], ["Ga", 0.8419, 0.6591, 0.5973], ["Ga", 0.8338, 0.1685, 0.5989], ["N", 0.1743, 0.6668, 0.5844], ["N", 0.3387, 0.0025, 0.5825], ["N", 0.1703, 0.1634, 0.584], ["N", 0.3385, 0.4993, 0.5855], ["N", 0.5036, 0.8291, 0.584], ["N", 0.5028, 0.3352, 0.5833], ["N", 0.6768, 0.6677, 0.5837], ["N", 0.8388, 0.0029, 0.5849], ["N", 0.6675, 0.1632, 0.5833], ["N", 0.8384, 0.4924, 0.5832], ["N", 0.0015, 0.8307, 0.583], ["N", 0.0032, 0.3301, 0.5838], ["Ga", 0.168, 0.6659, 0.5423], ["Ga", 0.3344, 0.0009, 0.5413], ["Ga", 0.167, 0.1663, 0.5422], ["Ga", 0.3341, 0.5003, 0.5431], ["Ga", 0.4999, 0.8319, 0.5423], ["Ga", 0.5002, 0.334, 0.5417], ["Ga", 0.668, 0.6668, 0.5423], ["Ga", 0.8341, 0.0009, 0.5427], ["Ga", 0.6673, 0.1663, 0.5419], ["Ga", 0.8343, 0.4992, 0.5419], ["Ga", 0.9994, 0.833, 0.5417], ["Ga", 0.0001, 0.3326, 0.5424], ["N", 0.0, 0.5, 0.5285], ["N", 0.1667, 0.8333, 0.5285], ["N", 0.0, 0.0, 0.5285], ["N", 0.1667, 0.3333, 0.5285], ["N", 0.3333, 0.6667, 0.5285], ["N", 0.3333, 0.1667, 0.5285], ["N", 0.5, 0.5, 0.5285], ["N", 0.6667, 0.8333, 0.5285], ["N", 0.5, 0.0, 0.5285], ["N", 0.6667, 0.3333, 0.5285], ["N", 0.8333, 0.6667, 0.5285], ["N", 0.8333, 0.1667, 0.5285], ["Ga", 0.0, 0.5, 0.4868], ["Ga", 0.1667, 0.8333, 0.4868], ["Ga", 0.0, 0.0, 0.4868], ["Ga", 0.1667, 0.3333, 0.4868], ["Ga", 0.3333, 0.6667, 0.4868], ["Ga", 0.3333, 0.1667, 0.4868], ["Ga", 0.5, 0.5, 0.4868], ["Ga", 0.6667, 0.8333, 0.4868], ["Ga", 0.5, 0.0, 0.4868], ["Ga", 0.6667, 0.3333, 0.4868], ["Ga", 0.8333, 0.6667, 0.4868], ["Ga", 0.8333, 0.1667, 0.4868], ["N", 0.1667, 0.6667, 0.4732], ["N", 0.3333, 1.0, 0.4732], ["N", 0.1667, 0.1667, 0.4732], ["N", 0.3333, 0.5, 0.4732], ["N", 0.5, 0.8333, 0.4732], ["N", 0.5, 0.3333, 0.4732], ["N", 0.6667, 0.6667, 0.4732], ["N", 0.8333, 1.0, 0.4732], ["N", 0.6667, 0.1667, 0.4732], ["N", 0.8333, 0.5, 0.4732], ["N", 0.0, 0.8333, 0.4732], ["N", 1.0, 0.3333, 0.4732], ["Ga", 0.1667, 0.6667, 0.4315], ["Ga", 0.3333, 1.0, 0.4315], ["Ga", 0.1667, 0.1667, 0.4315], ["Ga", 0.3333, 0.5, 0.4315], ["Ga", 0.5, 0.8333, 0.4315], ["Ga", 0.5, 0.3333, 0.4315], ["Ga", 0.6667, 0.6667, 0.4315], ["Ga", 0.8333, 1.0, 0.4315], ["Ga", 0.6667, 0.1667, 0.4315], ["Ga", 0.8333, 0.5, 0.4315], ["Ga", 0.0, 0.8333, 0.4315], ["Ga", 1.0, 0.3333, 0.4315], ["N", 0.0, 0.5, 0.4179], ["N", 0.1667, 0.8333, 0.4179], ["N", 0.0, 0.0, 0.4179], ["N", 0.1667, 0.3333, 0.4179], ["N", 0.3333, 0.6667, 0.4179], ["N", 0.3333, 0.1667, 0.4179], ["N", 0.5, 0.5, 0.4179], ["N", 0.6667, 0.8333, 0.4179], ["N", 0.5, 0.0, 0.4179], ["N", 0.6667, 0.3333, 0.4179], ["N", 0.8333, 0.6667, 0.4179], ["N", 0.8333, 0.1667, 0.4179], ["Ga", 0.0, 0.5, 0.3762], ["Ga", 0.1667, 0.8333, 0.3762], ["Ga", 0.0, 0.0, 0.3762], ["Ga", 0.1667, 0.3333, 0.3762], ["Ga", 0.3333, 0.6667, 0.3762], ["Ga", 0.3333, 0.1667, 0.3762], ["Ga", 0.5, 0.5, 0.3762], ["Ga", 0.6667, 0.8333, 0.3762], ["Ga", 0.5, 0.0, 0.3762], ["Ga", 0.6667, 0.3333, 0.3762], ["Ga", 0.8333, 0.6667, 0.3762], ["Ga", 0.8333, 0.1667, 0.3762], ["N", 0.1667, 0.6667, 0.3626], ["N", 0.3333, 1.0, 0.3626], ["N", 0.1667, 0.1667, 0.3626], ["N", 0.3333, 0.5, 0.3626], ["N", 0.5, 0.8333, 0.3626], ["N", 0.5, 0.3333, 0.3626], ["N", 0.6667, 0.6667, 0.3626], ["N", 0.8333, 1.0, 0.3626], ["N", 0.6667, 0.1667, 0.3626], ["N", 0.8333, 0.5, 0.3626], ["N", 0.0, 0.8333, 0.3626], ["N", 1.0, 0.3333, 0.3626], ["H", 0.3333, 1.0, 0.3409], ["H", 0.1667, 0.1667, 0.3409], ["H", 0.3333, 0.5, 0.3409], ["H", 0.5, 0.8333, 0.3409], ["H", 0.6667, 0.6667, 0.3409], ["H", 0.6667, 0.1667, 0.3409], ["H", 0.8333, 0.5, 0.3409], ["H", 0.0, 0.8333, 0.3409], ["H", 1.0, 0.3333, 0.3409], ["Ga", 0.9929, 0.493, 0.9988], ["Ga", 0.1699, 0.8327, 0.9969], ["Ga", 0.994, 0.993, 0.0014], ["Ga", 0.165, 0.3391, 0.0003], ["Ga", 0.3502, 0.6598, 0.0019], ["Ga", 0.3305, 0.1748, 0.9972], ["Ga", 0.4994, 0.5155, 0.0034], ["Ga", 0.6629, 0.8298, 0.006], ["Ga", 0.4952, 0.002, 0.9996], ["Ga", 0.6652, 0.3337, 0.0008], ["Ga", 0.836, 0.6614, 0.9996], ["Ga", 0.8288, 0.1626, 0.0006], ["N", 0.1741, 0.6632, 0.0102], ["N", 0.3296, 0.0048, 0.0121], ["N", 0.161, 0.1668, 0.0124], ["N", 0.3267, 0.4915, 0.0178], ["N", 0.4996, 0.8378, 0.0144], ["N", 0.4987, 0.3415, 0.0121], ["N", 0.6746, 0.6699, 0.0152], ["N", 0.8291, 0.9974, 0.0151], ["N", 0.6626, 0.1648, 0.0142], ["N", 0.8328, 0.4972, 0.0146], ["N", 0.0032, 0.8286, 0.013], ["N", 0.9949, 0.3298, 0.0136], ["Ga", 0.1671, 0.6662, 0.054], ["Ga", 0.3322, 0.0007, 0.0543], ["Ga", 0.1668, 0.1674, 0.0546], ["Ga", 0.3318, 0.4984, 0.0577], ["Ga", 0.4992, 0.8347, 0.0564], ["Ga", 0.4994, 0.3334, 0.0547], ["Ga", 0.6686, 0.6664, 0.0567], ["Ga", 0.834, 0.0011, 0.0564], ["Ga", 0.6663, 0.1663, 0.0554], ["Ga", 0.8335, 0.4994, 0.0555], ["Ga", 0.0008, 0.8323, 0.0548], ["Ga", 0.9997, 0.3333, 0.0551], ["N", 0.0, 0.5, 0.0689], ["N", 0.1667, 0.8333, 0.0689], ["N", 0.0, 0.0, 0.0689], ["N", 0.1667, 0.3333, 0.0689], ["N", 0.3333, 0.6667, 0.0689], ["N", 0.3333, 0.1667, 0.0689], ["N", 0.5, 0.5, 0.0689], ["N", 0.6667, 0.8333, 0.0689], ["N", 0.5, 0.0, 0.0689], ["N", 0.6667, 0.3333, 0.0689], ["N", 0.8333, 0.6667, 0.0689], ["N", 0.8333, 0.1667, 0.0689], ["Ga", 0.0, 0.5, 0.1106], ["Ga", 0.1667, 0.8333, 0.1106], ["Ga", 0.0, 0.0, 0.1106], ["Ga", 0.1667, 0.3333, 0.1106], ["Ga", 0.3333, 0.6667, 0.1106], ["Ga", 0.3333, 0.1667, 0.1106], ["Ga", 0.5, 0.5, 0.1106], ["Ga", 0.6667, 0.8333, 0.1106], ["Ga", 0.5, 0.0, 0.1106], ["Ga", 0.6667, 0.3333, 0.1106], ["Ga", 0.8333, 0.6667, 0.1106], ["Ga", 0.8333, 0.1667, 0.1106], ["N", 0.1667, 0.6667, 0.1242], ["N", 0.3333, 1.0, 0.1242], ["N", 0.1667, 0.1667, 0.1242], ["N", 0.3333, 0.5, 0.1242], ["N", 0.5, 0.8333, 0.1242], ["N", 0.5, 0.3333, 0.1242], ["N", 0.6667, 0.6667, 0.1242], ["N", 0.8333, 1.0, 0.1242], ["N", 0.6667, 0.1667, 0.1242], ["N", 0.8333, 0.5, 0.1242], ["N", 0.0, 0.8333, 0.1242], ["N", 1.0, 0.3333, 0.1242], ["Ga", 0.1667, 0.6667, 0.1659], ["Ga", 0.3333, 1.0, 0.1659], ["Ga", 0.1667, 0.1667, 0.1659], ["Ga", 0.3333, 0.5, 0.1659], ["Ga", 0.5, 0.8333, 0.1659], ["Ga", 0.5, 0.3333, 0.1659], ["Ga", 0.6667, 0.6667, 0.1659], ["Ga", 0.8333, 1.0, 0.1659], ["Ga", 0.6667, 0.1667, 0.1659], ["Ga", 0.8333, 0.5, 0.1659], ["Ga", 0.0, 0.8333, 0.1659], ["Ga", 1.0, 0.3333, 0.1659], ["N", 0.0, 0.5, 0.1795], ["N", 0.1667, 0.8333, 0.1795], ["N", 0.0, 0.0, 0.1795], ["N", 0.1667, 0.3333, 0.1795], ["N", 0.3333, 0.6667, 0.1795], ["N", 0.3333, 0.1667, 0.1795], ["N", 0.5, 0.5, 0.1795], ["N", 0.6667, 0.8333, 0.1795], ["N", 0.5, 0.0, 0.1795], ["N", 0.6667, 0.3333, 0.1795], ["N", 0.8333, 0.6667, 0.1795], ["N", 0.8333, 0.1667, 0.1795], ["Ga", 0.0, 0.5, 0.2212], ["Ga", 0.1667, 0.8333, 0.2212], ["Ga", 0.0, 0.0, 0.2212], ["Ga", 0.1667, 0.3333, 0.2212], ["Ga", 0.3333, 0.6667, 0.2212], ["Ga", 0.3333, 0.1667, 0.2212], ["Ga", 0.5, 0.5, 0.2212], ["Ga", 0.6667, 0.8333, 0.2212], ["Ga", 0.5, 0.0, 0.2212], ["Ga", 0.6667, 0.3333, 0.2212], ["Ga", 0.8333, 0.6667, 0.2212], ["Ga", 0.8333, 0.1667, 0.2212], ["N", 0.1667, 0.6667, 0.2348], ["N", 0.3333, 1.0, 0.2348], ["N", 0.1667, 0.1667, 0.2348], ["N", 0.3333, 0.5, 0.2348], ["N", 0.5, 0.8333, 0.2348], ["N", 0.5, 0.3333, 0.2348], ["N", 0.6667, 0.6667, 0.2348], ["N", 0.8333, 1.0, 0.2348], ["N", 0.6667, 0.1667, 0.2348], ["N", 0.8333, 0.5, 0.2348], ["N", 0.0, 0.8333, 0.2348], ["N", 1.0, 0.3333, 0.2348], ["H", 0.3333, 1.0, 0.2565], ["H", 0.1667, 0.1667, 0.2565], ["H", 0.3333, 0.5, 0.2565], ["H", 0.5, 0.8333, 0.2565], ["H", 0.6667, 0.6667, 0.2565], ["H", 0.6667, 0.1667, 0.2565], ["H", 0.8333, 0.5, 0.2565], ["H", 0.0, 0.8333, 0.2565], ["H", 1.0, 0.3333, 0.2565], ["O", 0.8162, 0.1446, 0.9615], ["Pr", 0.9772, 0.1534, 0.6653], ["O", 0.9751, 0.4897, 0.9598], ["O", 0.6669, 0.248, 0.8151], ["O", 0.3851, 0.9717, 0.8205], ["O", 0.6624, 0.1927, 0.9107], ["O", 0.244, 0.3043, 0.9027], ["Pr", 0.6305, 0.6394, 0.8711], ["Ga", 0.2984, 0.2608, 0.8685], ["O", 0.0399, 0.7435, 0.7815], ["Pr", 0.7181, 0.0608, 0.8793], ["Pr", 0.5507, 0.4519, 0.7314], ["Pr", 0.3835, 0.4304, 0.8016], ["O", 0.4746, 0.6332, 0.9741], ["O", 0.7163, 0.3714, 0.7354], ["O", 0.6236, 0.5362, 0.9141], ["O", 0.1278, 0.8218, 0.8515], ["O", 0.5756, 0.1316, 0.6861], ["O", 0.0308, 0.4969, 0.6369], ["O", 0.191, 0.2534, 0.6989], ["O", 0.3104, 0.1011, 0.8739], ["Ga", 0.1929, 0.1008, 0.7139], ["O", 0.5528, 0.6092, 0.6969], ["Pr", 0.5625, 0.8836, 0.67], ["O", 0.947, 0.9689, 0.9641], ["O", 0.182, 0.8259, 0.9574], ["O", 0.3452, 0.774, 0.6982], ["Pr", 0.3084, 0.0272, 0.9273], ["Pr", 0.3544, 0.4726, 0.6624], ["O", 0.9529, 0.602, 0.6916], ["Pr", 0.8361, 0.3936, 0.6631], ["O", 0.2149, 0.6185, 0.853], ["Pr", 0.8178, 0.653, 0.7992], ["O", 0.4934, 0.0037, 0.9601], ["O", 0.4317, 0.4217, 0.8521], ["O", 0.9416, 0.3022, 0.7012], ["O", 0.3203, 0.1993, 0.9583], ["Pr", 0.7903, 0.4555, 0.9257], ["Pr", 0.18, 0.6224, 0.9389], ["Ga", 0.6638, 0.3215, 0.7766], ["Ga", 0.0098, 0.6477, 0.8686], ["O", 0.6822, 0.8358, 0.6365], ["O", 0.1816, 0.8567, 0.6333], ["O", 0.0819, 0.9811, 0.913], ["O", 0.8264, 0.1849, 0.6383], ["O", 0.3451, 0.1643, 0.7381], ["O", 0.6581, 0.9677, 0.8094], ["Pr", 0.9534, 0.1352, 0.8063], ["Pr", 0.3894, 0.7, 0.7435], ["O", 0.1677, 0.3118, 0.6369], ["O", 0.0525, 0.3957, 0.8128], ["Pr", 0.1223, 0.3225, 0.7424], ["O", 0.8556, 0.4481, 0.7842], ["O", 0.2103, 0.983, 0.6879], ["O", 0.79, 0.8897, 0.8876], ["Pr", 0.0159, 0.9536, 0.8647], ["Pr", 0.4086, 0.4553, 0.9353], ["Ga", 0.5601, 0.0611, 0.8034], ["Pr", 0.7442, 0.1714, 0.7277], ["O", 0.3676, 0.8871, 0.8885], ["O", 0.8152, 0.9361, 0.6904], ["O", 0.1424, 0.5399, 0.7519], ["O", 0.7712, 0.6643, 0.7496], ["Pr", 0.0818, 0.3745, 0.8682], ["O", 0.3526, 0.6691, 0.6407], ["O", 0.8598, 0.2238, 0.8462], ["Pr", 0.8613, 0.8036, 0.9295], ["O", 0.5723, 0.4209, 0.7827], ["O", 0.8105, 0.6298, 0.9614], ["O", 0.1269, 0.1956, 0.8489], ["O", 0.3717, 0.477, 0.7517], ["O", 0.9673, 0.9283, 0.8111], ["Pr", 0.9551, 0.5839, 0.7392], ["O", 0.6589, 0.3083, 0.9622], ["O", 0.018, 0.9905, 0.6378], ["O", 0.3525, 0.6126, 0.908], ["Ga", 0.8646, 0.3655, 0.8204], ["O", 0.8938, 0.1324, 0.7574], ["Pr", 0.399, 0.9936, 0.7239], ["O", 0.6408, 0.3135, 0.6351], ["Ga", 0.5521, 0.7826, 0.8188], ["O", 0.8796, 0.694, 0.8836], ["O", 0.5701, 0.1282, 0.7665], ["O", 0.6007, 0.9209, 0.7279], ["Ga", 0.6624, 0.1495, 0.9481], ["O", 0.4903, 0.988, 0.6353], ["Ga", 0.3168, 0.9529, 0.8565], ["Pr", 0.1737, 0.9873, 0.7808], ["O", 0.1771, 0.2248, 0.7854], ["O", 0.9127, 0.5368, 0.838], ["Ga", 0.1825, 0.0053, 0.6499], ["O", 0.8593, 0.6315, 0.6354], ["O", 0.9331, 0.201, 0.9], ["O", 0.0522, 0.9845, 0.739], ["O", 0.1879, 0.3934, 0.9618], ["Ga", 0.5084, 0.1489, 0.6505], ["Pr", 0.0455, 0.1746, 0.9365], ["Pr", 0.7554, 0.7109, 0.6628], ["O", 0.5379, 0.5215, 0.6373], ["Ga", 0.3607, 0.7203, 0.8769], ["O", 0.5298, 0.7898, 0.8585], ["Pr", 0.1634, 0.6972, 0.6644], ["Pr", 0.1676, 0.6451, 0.8035], ["O", 0.3054, 0.8485, 0.7607], ["Pr", 0.8075, 0.8908, 0.7366], ["O", 0.349, 0.1599, 0.6381], ["O", 0.397, 0.6663, 0.7976], ["O", 0.6412, 0.6781, 0.8205], ["O", 0.0273, 0.5524, 0.9]]}, "structure_after_r2scan": {"lattice_angstrom": [[9.567, 5.524, 0.0], [-9.567, 5.524, 0.0], [0.0, 0.0, 46.966]], "sites_fractional": [["Ga", 0.0084, 0.5001, 0.598], ["Ga", 0.1706, 0.8378, 0.5948], ["Ga", 0.0021, 0.9987, 0.5974], ["Ga", 0.1684, 0.3305, 0.598], ["Ga", 0.339, 0.6685, 0.6005], ["Ga", 0.3407, 0.1706, 0.5962], ["Ga", 0.5102, 0.5052, 0.5982], ["Ga", 0.671, 0.8345, 0.5976], ["Ga", 0.5015, 0.9961, 0.5961], ["Ga", 0.6674, 0.3324, 0.596], ["Ga", 0.8406, 0.6605, 0.5978], ["Ga", 0.834, 0.1712, 0.5989], ["N", 0.1736, 0.6698, 0.5846], ["N", 0.3389, 0.0037, 0.5826], ["N", 0.1707, 0.1647, 0.5839], ["N", 0.3377, 0.5014, 0.5854], ["N", 0.5022, 0.8304, 0.5839], ["N", 0.5034, 0.337, 0.5832], ["N", 0.676, 0.6697, 0.5839], ["N", 0.8378, 0.0047, 0.5848], ["N", 0.6671, 0.1648, 0.5834], ["N", 0.8386, 0.4944, 0.5834], ["N", 0.0008, 0.8327, 0.5832], ["N", 0.0039, 0.3327, 0.5838], ["Ga", 0.168, 0.6664, 0.5426], ["Ga", 0.3345, 0.001, 0.5415], ["Ga", 0.167, 0.1665, 0.5423], ["Ga", 0.3339, 0.5006, 0.5433], ["Ga", 0.4997, 0.8321, 0.5424], ["Ga", 0.5003, 0.3343, 0.5419], ["Ga", 0.6681, 0.6671, 0.5426], ["Ga", 0.8339, 0.0011, 0.5429], ["Ga", 0.6672, 0.1664, 0.5421], ["Ga", 0.8344, 0.4994, 0.5422], ["Ga", 0.9992, 0.8331, 0.542], ["Ga", 0.0002, 0.3331, 0.5426], ["N", 0.0, 0.5, 0.5285], ["N", 0.1667, 0.8333, 0.5285], ["N", 0.0, 0.0, 0.5285], ["N", 0.1667, 0.3333, 0.5285], ["N", 0.3333, 0.6667, 0.5285], ["N", 0.3333, 0.1667, 0.5285], ["N", 0.5, 0.5, 0.5285], ["N", 0.6667, 0.8333, 0.5285], ["N", 0.5, 0.0, 0.5285], ["N", 0.6667, 0.3333, 0.5285], ["N", 0.8333, 0.6667, 0.5285], ["N", 0.8333, 0.1667, 0.5285], ["Ga", 0.0, 0.5, 0.4868], ["Ga", 0.1667, 0.8333, 0.4868], ["Ga", 0.0, 0.0, 0.4868], ["Ga", 0.1667, 0.3333, 0.4868], ["Ga", 0.3333, 0.6667, 0.4868], ["Ga", 0.3333, 0.1667, 0.4868], ["Ga", 0.5, 0.5, 0.4868], ["Ga", 0.6667, 0.8333, 0.4868], ["Ga", 0.5, 0.0, 0.4868], ["Ga", 0.6667, 0.3333, 0.4868], ["Ga", 0.8333, 0.6667, 0.4868], ["Ga", 0.8333, 0.1667, 0.4868], ["N", 0.1667, 0.6667, 0.4732], ["N", 0.3333, 1.0, 0.4732], ["N", 0.1667, 0.1667, 0.4732], ["N", 0.3333, 0.5, 0.4732], ["N", 0.5, 0.8333, 0.4732], ["N", 0.5, 0.3333, 0.4732], ["N", 0.6667, 0.6667, 0.4732], ["N", 0.8333, 1.0, 0.4732], ["N", 0.6667, 0.1667, 0.4732], ["N", 0.8333, 0.5, 0.4732], ["N", 0.0, 0.8333, 0.4732], ["N", 1.0, 0.3333, 0.4732], ["Ga", 0.1667, 0.6667, 0.4315], ["Ga", 0.3333, 1.0, 0.4315], ["Ga", 0.1667, 0.1667, 0.4315], ["Ga", 0.3333, 0.5, 0.4315], ["Ga", 0.5, 0.8333, 0.4315], ["Ga", 0.5, 0.3333, 0.4315], ["Ga", 0.6667, 0.6667, 0.4315], ["Ga", 0.8333, 1.0, 0.4315], ["Ga", 0.6667, 0.1667, 0.4315], ["Ga", 0.8333, 0.5, 0.4315], ["Ga", 0.0, 0.8333, 0.4315], ["Ga", 1.0, 0.3333, 0.4315], ["N", 0.0, 0.5, 0.4179], ["N", 0.1667, 0.8333, 0.4179], ["N", 0.0, 0.0, 0.4179], ["N", 0.1667, 0.3333, 0.4179], ["N", 0.3333, 0.6667, 0.4179], ["N", 0.3333, 0.1667, 0.4179], ["N", 0.5, 0.5, 0.4179], ["N", 0.6667, 0.8333, 0.4179], ["N", 0.5, 0.0, 0.4179], ["N", 0.6667, 0.3333, 0.4179], ["N", 0.8333, 0.6667, 0.4179], ["N", 0.8333, 0.1667, 0.4179], ["Ga", 0.0, 0.5, 0.3762], ["Ga", 0.1667, 0.8333, 0.3762], ["Ga", 0.0, 0.0, 0.3762], ["Ga", 0.1667, 0.3333, 0.3762], ["Ga", 0.3333, 0.6667, 0.3762], ["Ga", 0.3333, 0.1667, 0.3762], ["Ga", 0.5, 0.5, 0.3762], ["Ga", 0.6667, 0.8333, 0.3762], ["Ga", 0.5, 0.0, 0.3762], ["Ga", 0.6667, 0.3333, 0.3762], ["Ga", 0.8333, 0.6667, 0.3762], ["Ga", 0.8333, 0.1667, 0.3762], ["N", 0.1667, 0.6667, 0.3626], ["N", 0.3333, 1.0, 0.3626], ["N", 0.1667, 0.1667, 0.3626], ["N", 0.3333, 0.5, 0.3626], ["N", 0.5, 0.8333, 0.3626], ["N", 0.5, 0.3333, 0.3626], ["N", 0.6667, 0.6667, 0.3626], ["N", 0.8333, 1.0, 0.3626], ["N", 0.6667, 0.1667, 0.3626], ["N", 0.8333, 0.5, 0.3626], ["N", 0.0, 0.8333, 0.3626], ["N", 1.0, 0.3333, 0.3626], ["H", 0.3333, 1.0, 0.3409], ["H", 0.1667, 0.1667, 0.3409], ["H", 0.3333, 0.5, 0.3409], ["H", 0.5, 0.8333, 0.3409], ["H", 0.6667, 0.6667, 0.3409], ["H", 0.6667, 0.1667, 0.3409], ["H", 0.8333, 0.5, 0.3409], ["H", 0.0, 0.8333, 0.3409], ["H", 1.0, 0.3333, 0.3409], ["Ga", 0.9871, 0.4909, 0.9983], ["Ga", 0.1667, 0.8349, 0.9964], ["Ga", 0.9906, 0.9944, 0.0005], ["Ga", 0.1613, 0.3396, 0.9999], ["Ga", 0.3469, 0.6598, 0.0011], ["Ga", 0.3283, 0.1779, 0.9963], ["Ga", 0.4961, 0.5154, 0.0026], ["Ga", 0.6627, 0.8327, 0.0053], ["Ga", 0.4914, 0.0023, 0.9988], ["Ga", 0.6617, 0.3345, 0.0008], ["Ga", 0.8328, 0.6625, 0.9985], ["Ga", 0.8241, 0.1629, 1.0], ["N", 0.1705, 0.6636, 0.0094], ["N", 0.3269, 0.0064, 0.0118], ["N", 0.1584, 0.1674, 0.0121], ["N", 0.324, 0.4923, 0.0175], ["N", 0.4973, 0.8378, 0.0138], ["N", 0.4956, 0.3421, 0.0122], ["N", 0.6712, 0.6707, 0.0146], ["N", 0.8272, 0.9998, 0.0151], ["N", 0.6589, 0.165, 0.0141], ["N", 0.8293, 0.4987, 0.0144], ["N", 0.9997, 0.8299, 0.0125], ["N", 0.991, 0.3295, 0.0136], ["Ga", 0.1667, 0.6661, 0.0535], ["Ga", 0.3318, 0.0012, 0.0539], ["Ga", 0.1663, 0.1674, 0.0542], ["Ga", 0.3315, 0.4984, 0.0573], ["Ga", 0.4989, 0.8348, 0.0559], ["Ga", 0.4987, 0.3336, 0.0545], ["Ga", 0.6684, 0.6665, 0.0562], ["Ga", 0.8338, 0.0015, 0.0562], ["Ga", 0.6659, 0.1662, 0.0551], ["Ga", 0.833, 0.4999, 0.0553], ["Ga", 0.0003, 0.8324, 0.0544], ["Ga", 0.999, 0.3331, 0.0549], ["N", 0.0, 0.5, 0.0689], ["N", 0.1667, 0.8333, 0.0689], ["N", 0.0, 0.0, 0.0689], ["N", 0.1667, 0.3333, 0.0689], ["N", 0.3333, 0.6667, 0.0689], ["N", 0.3333, 0.1667, 0.0689], ["N", 0.5, 0.5, 0.0689], ["N", 0.6667, 0.8333, 0.0689], ["N", 0.5, 0.0, 0.0689], ["N", 0.6667, 0.3333, 0.0689], ["N", 0.8333, 0.6667, 0.0689], ["N", 0.8333, 0.1667, 0.0689], ["Ga", 0.0, 0.5, 0.1106], ["Ga", 0.1667, 0.8333, 0.1106], ["Ga", 0.0, 0.0, 0.1106], ["Ga", 0.1667, 0.3333, 0.1106], ["Ga", 0.3333, 0.6667, 0.1106], ["Ga", 0.3333, 0.1667, 0.1106], ["Ga", 0.5, 0.5, 0.1106], ["Ga", 0.6667, 0.8333, 0.1106], ["Ga", 0.5, 0.0, 0.1106], ["Ga", 0.6667, 0.3333, 0.1106], ["Ga", 0.8333, 0.6667, 0.1106], ["Ga", 0.8333, 0.1667, 0.1106], ["N", 0.1667, 0.6667, 0.1242], ["N", 0.3333, 1.0, 0.1242], ["N", 0.1667, 0.1667, 0.1242], ["N", 0.3333, 0.5, 0.1242], ["N", 0.5, 0.8333, 0.1242], ["N", 0.5, 0.3333, 0.1242], ["N", 0.6667, 0.6667, 0.1242], ["N", 0.8333, 1.0, 0.1242], ["N", 0.6667, 0.1667, 0.1242], ["N", 0.8333, 0.5, 0.1242], ["N", 0.0, 0.8333, 0.1242], ["N", 1.0, 0.3333, 0.1242], ["Ga", 0.1667, 0.6667, 0.1659], ["Ga", 0.3333, 1.0, 0.1659], ["Ga", 0.1667, 0.1667, 0.1659], ["Ga", 0.3333, 0.5, 0.1659], ["Ga", 0.5, 0.8333, 0.1659], ["Ga", 0.5, 0.3333, 0.1659], ["Ga", 0.6667, 0.6667, 0.1659], ["Ga", 0.8333, 1.0, 0.1659], ["Ga", 0.6667, 0.1667, 0.1659], ["Ga", 0.8333, 0.5, 0.1659], ["Ga", 0.0, 0.8333, 0.1659], ["Ga", 1.0, 0.3333, 0.1659], ["N", 0.0, 0.5, 0.1795], ["N", 0.1667, 0.8333, 0.1795], ["N", 0.0, 0.0, 0.1795], ["N", 0.1667, 0.3333, 0.1795], ["N", 0.3333, 0.6667, 0.1795], ["N", 0.3333, 0.1667, 0.1795], ["N", 0.5, 0.5, 0.1795], ["N", 0.6667, 0.8333, 0.1795], ["N", 0.5, 0.0, 0.1795], ["N", 0.6667, 0.3333, 0.1795], ["N", 0.8333, 0.6667, 0.1795], ["N", 0.8333, 0.1667, 0.1795], ["Ga", 0.0, 0.5, 0.2212], ["Ga", 0.1667, 0.8333, 0.2212], ["Ga", 0.0, 0.0, 0.2212], ["Ga", 0.1667, 0.3333, 0.2212], ["Ga", 0.3333, 0.6667, 0.2212], ["Ga", 0.3333, 0.1667, 0.2212], ["Ga", 0.5, 0.5, 0.2212], ["Ga", 0.6667, 0.8333, 0.2212], ["Ga", 0.5, 0.0, 0.2212], ["Ga", 0.6667, 0.3333, 0.2212], ["Ga", 0.8333, 0.6667, 0.2212], ["Ga", 0.8333, 0.1667, 0.2212], ["N", 0.1667, 0.6667, 0.2348], ["N", 0.3333, 1.0, 0.2348], ["N", 0.1667, 0.1667, 0.2348], ["N", 0.3333, 0.5, 0.2348], ["N", 0.5, 0.8333, 0.2348], ["N", 0.5, 0.3333, 0.2348], ["N", 0.6667, 0.6667, 0.2348], ["N", 0.8333, 1.0, 0.2348], ["N", 0.6667, 0.1667, 0.2348], ["N", 0.8333, 0.5, 0.2348], ["N", 0.0, 0.8333, 0.2348], ["N", 1.0, 0.3333, 0.2348], ["H", 0.3333, 1.0, 0.2565], ["H", 0.1667, 0.1667, 0.2565], ["H", 0.3333, 0.5, 0.2565], ["H", 0.5, 0.8333, 0.2565], ["H", 0.6667, 0.6667, 0.2565], ["H", 0.6667, 0.1667, 0.2565], ["H", 0.8333, 0.5, 0.2565], ["H", 0.0, 0.8333, 0.2565], ["H", 1.0, 0.3333, 0.2565], ["O", 0.8058, 0.1444, 0.9609], ["Pr", 0.9757, 0.1624, 0.666], ["O", 0.9568, 0.4791, 0.9598], ["O", 0.6499, 0.2665, 0.8152], ["O", 0.3619, 0.0033, 0.8192], ["O", 0.6459, 0.1987, 0.9104], ["O", 0.2199, 0.3166, 0.9016], ["Pr", 0.6165, 0.6538, 0.8708], ["Ga", 0.2814, 0.2734, 0.8681], ["O", 0.0265, 0.7542, 0.7815], ["Pr", 0.7022, 0.07, 0.8787], ["Pr", 0.5415, 0.4745, 0.732], ["Pr", 0.376, 0.4554, 0.8013], ["O", 0.4672, 0.6289, 0.9729], ["O", 0.7082, 0.3897, 0.7348], ["O", 0.6116, 0.5455, 0.914], ["O", 0.1133, 0.8391, 0.8507], ["O", 0.5772, 0.1325, 0.6862], ["O", 0.0329, 0.5052, 0.6371], ["O", 0.1823, 0.2802, 0.699], ["O", 0.3004, 0.1191, 0.8749], ["Ga", 0.1996, 0.1351, 0.7136], ["O", 0.5474, 0.6215, 0.6949], ["Pr", 0.5623, 0.892, 0.6728], ["O", 0.9356, 0.9722, 0.9636], ["O", 0.1759, 0.8316, 0.9566], ["O", 0.3411, 0.7939, 0.6987], ["Pr", 0.297, 0.0328, 0.9268], ["Pr", 0.3495, 0.4838, 0.6625], ["O", 0.9527, 0.6135, 0.6913], ["Pr", 0.8387, 0.4026, 0.6637], ["O", 0.1852, 0.6326, 0.8554], ["Pr", 0.8042, 0.6674, 0.7999], ["O", 0.4846, 0.0059, 0.9594], ["O", 0.4095, 0.4388, 0.8522], ["O", 0.9274, 0.3054, 0.7005], ["O", 0.3187, 0.2093, 0.9574], ["Pr", 0.7716, 0.4591, 0.9257], ["Pr", 0.1564, 0.6246, 0.9386], ["Ga", 0.6518, 0.34, 0.7763], ["Ga", 0.9999, 0.6605, 0.8679], ["O", 0.6743, 0.8391, 0.6365], ["O", 0.1794, 0.8654, 0.6337], ["O", 0.0687, 0.9876, 0.9128], ["O", 0.8301, 0.1948, 0.6379], ["O", 0.3714, 0.2185, 0.731], ["O", 0.6332, 0.9839, 0.8116], ["Pr", 0.9519, 0.1533, 0.8064], ["Pr", 0.3763, 0.7269, 0.7453], ["O", 0.1675, 0.3132, 0.6367], ["O", 0.0388, 0.4063, 0.8136], ["Pr", 0.1164, 0.3446, 0.743], ["O", 0.8444, 0.461, 0.7842], ["O", 0.2108, 0.0091, 0.6883], ["O", 0.7722, 0.897, 0.8878], ["Pr", 0.9974, 0.9618, 0.8646], ["Pr", 0.3909, 0.464, 0.9338], ["Ga", 0.5406, 0.0804, 0.8036], ["Pr", 0.7367, 0.1861, 0.7295], ["O", 0.3541, 0.9039, 0.8875], ["O", 0.8112, 0.9419, 0.6896], ["O", 0.1281, 0.5594, 0.7525], ["O", 0.7681, 0.6888, 0.75], ["Pr", 0.0645, 0.3802, 0.8682], ["O", 0.3447, 0.6724, 0.641], ["O", 0.8436, 0.2334, 0.8454], ["Pr", 0.8485, 0.8101, 0.9283], ["O", 0.5671, 0.446, 0.7831], ["O", 0.8104, 0.6372, 0.9602], ["O", 0.1097, 0.2035, 0.8484], ["O", 0.3642, 0.5064, 0.7513], ["O", 0.9521, 0.9383, 0.8109], ["Pr", 0.9397, 0.5993, 0.7396], ["O", 0.649, 0.3095, 0.9624], ["O", 0.0165, 0.0002, 0.6378], ["O", 0.3334, 0.6231, 0.9087], ["Ga", 0.8472, 0.3757, 0.8206], ["O", 0.8897, 0.1495, 0.7579], ["Pr", 0.3931, 0.0205, 0.7222], ["O", 0.6431, 0.3166, 0.6353], ["Ga", 0.5332, 0.7975, 0.82], ["O", 0.8638, 0.7084, 0.8805], ["O", 0.5566, 0.1465, 0.7661], ["O", 0.5985, 0.9357, 0.7287], ["Ga", 0.6532, 0.1535, 0.9476], ["O", 0.4932, 0.9912, 0.6356], ["Ga", 0.301, 0.9711, 0.8562], ["Pr", 0.1635, 0.9915, 0.7827], ["O", 0.175, 0.2504, 0.7851], ["O", 0.9035, 0.553, 0.8366], ["Ga", 0.1816, 0.0165, 0.6499], ["O", 0.8546, 0.6335, 0.6357], ["O", 0.9156, 0.2079, 0.8998], ["O", 0.0652, 0.017, 0.7394], ["O", 0.1757, 0.3915, 0.9616], ["Ga", 0.5111, 0.152, 0.6505], ["Pr", 0.0302, 0.1792, 0.9358], ["Pr", 0.7452, 0.7147, 0.6625], ["O", 0.533, 0.5236, 0.637], ["Ga", 0.34, 0.7316, 0.8779], ["O", 0.5091, 0.7972, 0.8597], ["Pr", 0.1603, 0.706, 0.6648], ["Pr", 0.1398, 0.6457, 0.804], ["O", 0.2927, 0.8793, 0.7602], ["Pr", 0.8141, 0.9142, 0.7366], ["O", 0.3522, 0.1628, 0.6374], ["O", 0.3762, 0.684, 0.7988], ["O", 0.624, 0.6942, 0.8202], ["O", 0.0014, 0.5618, 0.9006]]}, "definitions": "The barrier for holes is the channel's valence edge less the insulator's, and that for electrons is the insulator's conduction edge less the channel's. By our own rule, the glass's valence edge passes over one filled level for every 20 anions, which in oxides usually puts it 0.2 to 0.7 eV under the highest, and with nitrogen can put it further. Its conduction edge passes over up to as many empty levels that are spread over fewer than ten atoms.", "run_times": ["r²SCAN and HSE06 on the channel's crystal in our DFT code (4 atoms): 11 s on 16 vCPUs (Intel Xeon).", "melt, quench and vibrations of the glass with PET-MAD, 6 runs (100 atoms): 1,234 to 2,004 s each on 4 vCPUs (AMD EPYC, Intel Xeon).", "r²SCAN relaxation of the glass in our DFT code, 6 runs (100 atoms): 270 to 1,003 s each on 16 vCPUs (AMD EPYC, Intel Xeon).", "levels of the glass in our DFT code, once with HSE06 and twice with dielectric-dependent PBE0, 6 runs (100 atoms): 258 to 734 s each on 16 vCPUs (AMD EPYC, Intel Xeon).", "melt and quench of the insulator on the channel with PET-MAD, 10 runs (277 atoms): 893 to 1,693 s each on 16 vCPUs (AMD EPYC, Intel Xeon).", "r²SCAN relaxation of the stack in our DFT code, 10 runs (367 atoms): 499 to 2,370 s each on 16 vCPUs (AMD EPYC, Intel Xeon)."]}